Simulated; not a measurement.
{"formula": "Rb4Na2BiSb", "space_group": "P-6m2", "property": "Mössbauer parameters", "of": {"nucleus": "121Sb"}, "method": {"name": "r²SCAN+rVV10", "program": "dft", "known_error": "In our tests its isomer shifts missed 16 measured ones by 0.5 mm/s on average, and its quadrupole couplings missed 83 measured ones of various elements, three of them Sb's, by 10% in the median."}, "notes": ["The parameters are for atoms at rest. Velocities are for the γ ray of 37.13 keV. The coupling is eQVzz, for the ground level's tabulated quadrupole moment Q of −543 mb (Stone, IAEA, INDC(NDS)-0833, 2021).", "The isomer shift is against InSb, from the density at the nucleus by a straight line that is fitted to the measured shifts of 16 sites. In our tests that line put InSb itself at +0.47 mm/s, and not at zero. How well it ranks similar crystals hasn't been tested.", "Spin–orbit coupling is left out, which can move the gradients at and beside Bi and Sb. In our tests it moved some heavy elements' by next to nothing, and Bi's in Bi₂Se₃ by over half.", "The remaining notes are on the crystal's structure and ground state.", "The ground state's two gaps alone don't show whether spin–orbit coupling has inverted the bands.", "Without spin–orbit coupling, the gap in r²SCAN+rVV10 of a compound of Pb, Bi or Po can be far wider than the real one, as it is in PbTe and Bi₂Te₃.", "With spin–orbit coupling a gap in r²SCAN+rVV10 is usually too narrow, unless the bands are inverted, so it needn't be nearer the real one than the gap without."], "values": {"sites": {"Sb": {"isomer_shift_mm_per_s": 0.98, "quadrupole_coupling_mm_per_s": 0.58, "Vzz_1e21_V_per_m2": -1.32, "asymmetry": 0, "Vzz_axis": "along c"}}}, "structure": {"cell": {"a": 5.735, "c": 11.642}, "sites": [["Rb", "2g", 0, 0, 0.3378], ["Rb", "2h", "1/3", "2/3", 0.1667], ["Na", "1e", "2/3", "1/3", 0], ["Na", "1f", "2/3", "1/3", 0.5], ["Bi", "1a", 0, 0, 0], ["Sb", "1d", "1/3", "2/3", 0.5]], "relaxed_in": "r²SCAN+rVV10", "starting_structure": "a calculated one from the Open Quantum Materials Database"}, "ground_state": {"method": "r²SCAN+rVV10", "program": "dft", "energy_above_hull_meV_per_atom": 1, "magnetic_order": "none"}, "notes_on_the_results": {"notes": ["By Löwdin's projections, Sb's valence shell holds 1.78 s and 4.75 p electrons, of which the p orbital along the axis of Vzz holds 1.60 electrons, and the two across it 1.57 each on average. These counts move charge from anions to cations, so they compare only between sites with like neighbours, and to about 0.03 electron. In our tests an imbalance of under 0.2 electron followed the gradient poorly. In a few test crystals an s electron was worth about −19 mm/s of shift, and a p electron +1."]}, "run_times": {"this_property": ["r²SCAN+rVV10 single point with electric field gradients (8 atoms, 196 k-points): 25 s on 4 vCPUs (Intel Xeon).", "r²SCAN+rVV10 single point (8 atoms, 196 k-points): 34 s on 4 vCPUs (Intel Xeon).", "Together these used 3.9 vCPU-minutes."]}}